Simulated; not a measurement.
{"formula": "CoSbAsO6", "space_group": "P-31c", "property": "Bader charges", "method": {"name": "r²SCAN+U (U = 2.3 eV on Co), with Bader's analysis of the density", "program": "our DFT code", "known_error": "In our tests on over 100 crystals, our DFT code's and VASP's mean charges of an element differed by 0.01 e in the median, and by about 0.3 e at most, in perchlorates, where our DFT code's match a calculation with all the electrons."}, "notes": ["A Bader charge is not an oxidation state: in a salt it's usually smaller, and in an alloy it also counts how the atoms share the space.", "Our own script averages the atoms' charges, and gives any maximum of the density on a bond between two like atoms of a non-metal or metalloid to those atoms.", "The values leave out spin–orbit coupling.", "The remaining notes are on the crystal's structure and ground state.", "In our tests on oxides, the gap in r²SCAN with a U missed measured ones by 0.5 eV on average, and was about as often too wide as too narrow.", "r²SCAN+U can choose the wrong magnetic order, or give one to a crystal that really has none."], "values": {"mean_charges_e": {"Co": 1.5, "Sb": 3.07, "As": 2.86, "O": -1.24}, "mean_basin_volumes_Å3": {"Co": 9.8, "Sb": 8.9, "As": 5.9, "O": 12.1}}, "structure": {"cell": {"a": 5, "c": 8.946}, "sites": [["Co", "2b", 0, 0, 0], ["Sb", "2c", "1/3", "2/3", 0.25], ["As", "2d", "2/3", "1/3", 0.25], ["O", "12i", 0.0215, 0.3685, 0.6346]], "relaxed_in": "r²SCAN+U (U = 2.3 eV on Co)", "starting_structure": "a calculated one from the Alexandria database"}, "ground_state": {"method": "r²SCAN+U", "program": "our DFT code", "energy_above_hull_meV_per_atom": 55, "magnetic_order": "antiferromagnetic"}, "run_times": {"this_property": ["Our DFT code, r²SCAN+U single point with Bader charges (18 atoms, 320 k-points, spin-polarised): 29 s on 16 vCPUs (AMD EPYC)."]}}